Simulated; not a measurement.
{"series": "cyclo[CCCH(O)CHCHCH]*, on the clean faces of conductors", "what_changes": "the face", "about": "These values are gathered from the members' own records, and the series may have further members that aren't given here. A pair of members is compared in the methods that have both. The methods disagree on it if two put it in opposite orders, each by more than any stated margin, and it's otherwise too close to tell if one is within that margin. Signs are counted likewise. A percentage is null where the mean size is within the margin. Agreement between methods doesn't show that they're right.", "quantities": [{"quantity": "the energy of H2O(g) + 6 CH4(g) → cyclo[CCCH(O)CHCHCH]* + 11 H2(g), in eV", "methods_and_checks": ["Plane-wave PAW DFT. rev-vdW-DF2 made the structures and vibrations, from starts that learned potentials proposed, and r²SCAN+rVV10, optB88-vdW and RPBE are single points on those structures. optB88-vdW is close kin to rev-vdW-DF2, so their agreement shows little, and RPBE has no dispersion, so it binds large fragments too weakly. A star marks what is adsorbed. Each fragment is alone in its cell on a clean face, where a film that grows is crowded and rough. Energies are electronic, with no zero-point energy unless they say so. Against 9 binding energies of H, O and small molecules on Ru, Rh and Ir, derived from measurements, the mean absolute error was 0.33 eV (29% of the mean size) in rev-vdW-DF2, 0.49 (43%) in r²SCAN+rVV10, 0.33 (29%) in optB88-vdW and 0.29 (25%) in RPBE. In rev-vdW-DF2, all of them were too strong. RPBE's error is mostly that of NH₃ and two alkanes, which it binds too weakly or not at all. In rev-vdW-DF2, 7 differences between them of over 0.2 eV (0.61 on average) were 25% off, and 100% had the right sign. So rev-vdW-DF2 missed our pass mark (0.2 eV and 25%, with differences under 50% off and 85% right in sign). Trends between faces are barely tested. No measured case had a halogen, a precursor or a large ligand, or was on Mo or a compound."], "members": [{"member": "Ir(211)", "rev-vdW-DF2": 5.98, "r²SCAN+rVV10": 6.56, "optB88-vdW": 6.15, "RPBE": 8.66}, {"member": "Mo(110)", "rev-vdW-DF2": 4.88, "r²SCAN+rVV10": 5.56, "optB88-vdW": 4.97, "RPBE": 7.43}, {"member": "Mo(321)", "rev-vdW-DF2": 4.21, "r²SCAN+rVV10": 4.85, "optB88-vdW": 4.34, "RPBE": 6.79}, {"member": "Rh(211)", "rev-vdW-DF2": 6.07, "r²SCAN+rVV10": 6.64, "optB88-vdW": 6.2, "RPBE": 8.9}, {"member": "Ru(10-11)", "rev-vdW-DF2": 5.49, "r²SCAN+rVV10": 6.21, "optB88-vdW": 5.58, "RPBE": 8.15}, {"member": "Ru(10-15)", "rev-vdW-DF2": 5.26, "r²SCAN+rVV10": 5.92, "optB88-vdW": 5.4, "RPBE": 8.04}], "agreement": {"margin": 0.05, "all methods but RPBE": {"on_each_member's_sign": {"agree": 6, "disagree": 0}, "on_each_pair's_order": {"agree": 14, "disagree": 0, "too_close_to_tell": 1}}, "all methods": {"on_each_member's_sign": {"agree": 6, "disagree": 0}, "on_each_pair's_order": {"agree": 14, "disagree": 0, "too_close_to_tell": 1}}, "r²SCAN+rVV10 against rev-vdW-DF2": {"on_each_member's_sign": {"agree": 6, "disagree": 0}, "on_each_pair's_order": {"agree": 15, "disagree": 0}, "mean_difference": 0.642, "mean_absolute_difference_as_percent_of_the_mean_size": 12.1, "mean_absolute_difference_in_changes_between_members_as_percent_of_their_mean_size": 8.3}, "optB88-vdW against rev-vdW-DF2": {"on_each_member's_sign": {"agree": 6, "disagree": 0}, "on_each_pair's_order": {"agree": 14, "disagree": 0, "too_close_to_tell": 1}, "mean_difference": 0.125, "mean_absolute_difference_as_percent_of_the_mean_size": 2.4, "mean_absolute_difference_in_changes_between_members_as_percent_of_their_mean_size": 4.3}, "RPBE against rev-vdW-DF2": {"on_each_member's_sign": {"agree": 6, "disagree": 0}, "on_each_pair's_order": {"agree": 15, "disagree": 0}, "mean_difference": 2.68, "mean_absolute_difference_as_percent_of_the_mean_size": 50.4, "mean_absolute_difference_in_changes_between_members_as_percent_of_their_mean_size": 15.7}}}]}